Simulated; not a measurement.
{"formula": "CaTiF6", "space_group": "R-3", "property": "band gap", "method": {"name": "HSE06, without phonons or spin–orbit coupling, but for the values that name the coupling", "program": "dft", "known_error": "We have no test on such crystals, and in our tests on other compounds of early transition metals HSE06 was usually wider than the measured gap, mostly an edge of absorption, by 0.4 to 1.0 eV."}, "notes": ["Coordinates of k are in the reciprocal axes of the conventional cell."], "caution": "The crystal's structure or ground state is in some doubt; see the notes after the results.", "values": {"band_gap_eV": 7.19, "gap_type": "indirect, but nearly direct", "valence_top_at": "Γ", "conduction_bottom_at": "zone-boundary point k = (0, 0.5, 1)", "least_direct_gap_eV": 7.2, "least_direct_gap_at": "Γ", "band_gap_with_spin_orbit_eV": 7.18}, "structure": {"cell": {"a": 5.607, "c": 14.316}, "sites": [["Ca", "3a", 0, 0, 0], ["Ti", "3b", 0, 0, 0.5], ["F", "18f", 0.102, 0.3665, 0.0912]], "relaxed_in": "r²SCAN", "starting_structure": "a calculated one from the Open Quantum Materials Database"}, "ground_state": {"method": "r²SCAN", "program": "dft", "energy_above_hull_meV_per_atom": 0, "band_gap_eV": 5.5, "magnetic_order": "none"}, "notes_on_the_results": {"notes": ["The gap with spin–orbit coupling is HSE06's, less the 0.01 eV that the coupling takes from the gap in r²SCAN on this structure.", "The remaining notes are on the crystal's structure and ground state.", "The crystal's relaxation moved far from the starting structure."]}, "run_times": {"this_property": ["HSE06 single point with band energies (8 atoms, 50 k-points, bands at 2 k-points): 12 s on 16 vCPUs (AMD EPYC).", "r²SCAN+SOC single point with band energies (8 atoms, 4×4×4 k-mesh, with a search for the band edges over many further k-points): 6 s on 16 vCPUs (AMD EPYC).", "Together these used 4.8 vCPU-minutes.", "Of these, the runs added for a study of the band edges with spin–orbit coupling (methods run: r²SCAN+SOC) used 96 vCPU-seconds.", "A calculation may also rest on runs that weren't added for it."]}}